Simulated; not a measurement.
{"formula": "BeSe", "space_group": "P-3m1", "property": "refractive index and optical absorption", "method": {"name": "r²SCAN+rVV10 by independent particles, moved to HSE06's gap, without excitons, local fields, phonons or spin–orbit coupling", "program": "dft", "known_error": "In our tests on 54 crystals with direct gaps over 1.2 eV, it missed the refractive index measured below the gap by 3% on average, while Abbe numbers were about a quarter too high, and absorption near the edge was often only half the measured."}, "notes": ["Local fields would lower the index and the absorption most for light polarised perpendicular to its layers. In our tests on four layered semiconductors, that index less the one within the layers was 0.2 to 0.6 too high, so a large birefringence may be half the real one, and a small one many times too small or of the wrong sign.", "The onsets share the error of HSE06's gap. In our tests on 150 semiconductors to which it gave 1 to 4 eV, HSE06 missed the measured gap by 0.3 eV on average, and was up to about 1 eV too narrow in ionic ones.", "The remaining notes are on the crystal's structure and ground state.", "The gap in r²SCAN+rVV10 is typically 20 to 30% too narrow, by our tests."], "caution": "Some of these results are doubtful; see the notes after them.", "structure": {"cell": {"a": 3.644, "c": 6.414}, "sites": [["Be", "2d", "1/3", "2/3", 0.124], ["Se", "2d", "1/3", "2/3", 0.7634]], "relaxed_in": "r²SCAN+rVV10", "starting_structure": "a calculated one from the Alexandria database"}, "values": {"refractive_index_at_long_wavelengths": 2.3, "electronic_permittivity": 5.27, "refractive_index_at_589_nm": 2.37, "refractive_index_at_589_nm_by_polarisation": {"across c": 2.38, "along c": 2.35}, "birefringence_at_long_wavelengths": 0.029, "birefringence_at_589_nm": 0.032, "abbe_number": 25, "onset_of_direct_absorption_at_1_per_μm_eV": 5.19, "onset_above_band_gap_eV": 1.4, "onset_of_direct_absorption_at_10_per_μm_eV": 5.4, "direct_absorption_at_589_nm_per_μm": 0, "efficiency_of_an_ideal_solar_cell_0.5_μm_thick_by_direct_absorption_percent": 0.0}, "measured": ["Measured on BeSe (F-43m): electronic permittivity 6.1."], "ground_state": {"method": "r²SCAN+rVV10", "program": "dft", "energy_above_hull_meV_per_atom": 110, "magnetic_order": "none"}, "notes_on_the_results": {"notes": ["Every transition is moved up by 0.41 eV, which makes the least direct gap 5.14 eV, as in HSE06. The band gap in HSE06 is 3.79 eV, and without phonons nothing is absorbed between the two.", "The transition across r²SCAN+rVV10's least direct gap, at Γ, is forbidden or nearly so: its Kane energy 2|p|²/m is under 0.01 eV. The first transition at that point whose mean Kane energy is 1 eV or more lies 0.25 eV higher.", "The polarisations' onsets lie close together: their spread, from where one reaches 1 per μm to where all do, is 0.01 eV.", "Up to 12 eV, the mean ε₂, smoothed by 0.1 eV, has a peak of 20 at 7.2 eV.", "Spin–orbit coupling, which is left out, narrows the least direct gap by 0.16 eV, and may move the onsets by as much.", "The remaining notes are on the crystal's structure and ground state.", "The crystal's relaxation began in space group C2/m with 4 atoms in the primitive cell, and ended within 0.03 Å of the higher symmetry of space group P-3m1.", "The crystal lies 110 meV per atom above another structure of this formula, one from the Materials Project in space group F-43m."]}, "run_times": {"this_property": ["HSE06 single point with band energies (4 atoms, 75 k-points, bands at 8 k-points): 8 s on 16 vCPUs (AMD EPYC).", "r²SCAN+rVV10 single point with independent-particle optics (4 atoms, 256 k-points, 34 bands, k·p interpolation between the k-points): 23 s on 4 vCPUs (AMD EPYC).", "r²SCAN+rVV10 single point with independent-particle optics (4 atoms, 256 k-points, 1 k-point for the optics, 10 empty bands): 9 s on 4 vCPUs (AMD EPYC).", "Together these used 4.3 vCPU-minutes."]}}